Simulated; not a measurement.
{"formula": "CuAgZn", "space_group": "Imm2", "property": "electric field gradients and quadrupole couplings", "method": {"name": "r²SCAN", "program": "dft", "known_error": "In our tests on 74 crystals, 83 quadrupole couplings of various elements lay typically 10% from the measured ones, and within 25% four times in five, though small ones can be far off."}, "notes": ["The gradients are for atoms at rest. Vzz is the tensor's principal value of largest size. A coupling is the size of eQVzz/h, for the isotope's tabulated quadrupole moment Q (Stone, IAEA, INDC(NDS)-0833, 2021)."], "caution": "Some of these results are doubtful; see the notes after them.", "structure": {"cell": {"a": 2.992, "b": 3.036, "c": 9.298}, "sites": [["Cu", "2a", 0, 0, 0], ["Ag", "2a", 0, 0, 0.3214], ["Zn", "2a", 0, 0, 0.6396]], "relaxed_in": "r²SCAN", "starting_structure": "a calculated one from the Alexandria database"}, "values": {"sites": {"Cu": {"Vzz_1e21_V_per_m2": -0.13, "asymmetry": 0.65, "Vzz_axis": "along a", "isotope": "63Cu", "quadrupole_coupling_size_MHz": 0.698, "highest_NQR_line_MHz": 0.372}, "Ag": {"Vzz_1e21_V_per_m2": -1.59, "asymmetry": 0.25}, "Zn": {"Vzz_1e21_V_per_m2": 0.57, "asymmetry": 0.07, "isotope": "67Zn", "quadrupole_coupling_size_MHz": 1.68, "highest_NQR_line_MHz": 0.502}}}, "ground_state": {"method": "r²SCAN", "program": "dft", "energy_above_hull_meV_per_atom": 63, "magnetic_order": "none"}, "notes_on_the_results": {"notes": ["At Cu, a coarser mesh of k-points changes the gradient by 5%.", "By Löwdin's projections, Cu's d orbitals hold 9.84 electrons, and dxy + dx²−y² − (dxz + dyz)/2 − dz² is 0.00, with z along the axis of Vzz. These counts move charge from anions to cations, so they compare only between sites with like neighbours, and to about 0.03 electron. A positive imbalance makes Vzz more positive, but uneven p orbitals, which aren't counted, often outweigh it.", "At Ag and Zn, a coarser mesh of k-points may change the gradient by up to a quarter, or by 0.04 × 10²¹ V/m² where it is small.", "The remaining notes are on the crystal's structure and ground state.", "The crystal's structure is within 0.1 Å of space group I4mm."]}, "run_times": {"this_property": ["r²SCAN single point with electric field gradients (3 atoms, 24,696 k-points): 57 s on 16 vCPUs (Intel Xeon).", "r²SCAN single point with electric field gradients (3 atoms, 9,600 k-points): 96 s on 4 vCPUs (Intel Xeon).", "r²SCAN single point (3 atoms, 5,184 k-points): 62 s on 16 vCPUs (Intel Xeon).", "Together these used 38 vCPU-minutes."]}}